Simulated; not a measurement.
{"formula": "Ba2MgBi2", "space_group": "Cmc2_1", "property": "Seebeck coefficient against doping and temperature", "of": {"carriers": "electrons"}, "method": {"name": "Boltzmann equation at a constant relaxation time, on HSE06's bands with spin–orbit coupling, as our own script fitted them to its levels and r²SCAN's", "program": "The DFT code and BoltzTraP2 26.3.1", "known_error": "In our tests on 16 doped crystals with gaps under 1 eV in r²SCAN, it missed 66 measured coefficients by 20 μV/K in the median, and nine in ten by under 70. Our checks add no k-points between the lines that a note describes, so a value can occasionally be off by several times what they show, above all where many bands cross near an edge, as in a supercell."}, "notes": ["The undoped values hang on the gap, and the coefficient above all on the assumption that electrons and holes have the same relaxation time. At 300 K they hold only for a perfect crystal, since a real one's defects can outnumber so few carriers.", "Each mass is that of one parabolic band with as many electrons and the same conductivity or Seebeck coefficient. Those are of the electrons alone, and count the undoped crystal's own among them.", "The values without an axis are for grains of all orientations side by side.", "While one sign of carrier conducts, the coefficient depends on how the relaxation time changes with energy, and not on its length. The second set of values has scattering in proportion to the density of states, which in doped crystals missed measurements by more, nearly always falling short, and sometimes had the wrong sign.", "Doping only moves the Fermi level in the static crystal's bands, which is crude at 10²¹ per cm³. Phonon drag and polarons are left out, and whether the crystal can be so doped or so heated isn't calculated.", "The remaining notes are on the crystal's structure and ground state.", "The ground state's two gaps alone don't show whether spin–orbit coupling has inverted the bands.", "Without spin–orbit coupling, the gap in r²SCAN+rVV10 of a compound of Pb, Bi or Po can be far wider than the real one, as it is in PbTe and Bi₂Te₃.", "With spin–orbit coupling a gap in r²SCAN+rVV10 is usually too narrow, unless the bands are inverted, so it needn't be nearer the real one than the gap without."], "structure": {"cell": {"a": 4.996, "b": 18.659, "c": 8.538}, "sites": [["Ba", "4a", 0, 0.0325, 0], ["Ba", "4a", 0, 0.205, 0.3254], ["Mg", "4a", 0, 0.4076, 0.148], ["Bi", "4a", 0, 0.1686, 0.7278], ["Bi", "4a", 0, 0.4372, 0.7929]], "relaxed_in": "r²SCAN+rVV10", "starting_structure": "a calculated one from the Open Quantum Materials Database"}, "values": {"net_doping_per_cm3": [1e+18, 1e+19, 1e+20, 1e+21], "seebeck_coefficient_microvolt_per_K": {"300 K": [-240, -133, -59, null], "600 K": [-399, -238, -110, null], "900 K": [-203, -298, -155, null]}, "seebeck_coefficient_with_scattering_by_density_of_states_microvolt_per_K": {"300 K": [-150, 2, -14, null], "600 K": [-266, -90, -21, null], "900 K": [-239, -161, -41, null]}, "seebeck_coefficient_by_axis_microvolt_per_K": {"a": {"300 K": [-269, -169, -73, null], "600 K": [-440, -278, -129, null], "900 K": [-214, -330, -175, null]}, "b": {"300 K": [-224, -102, -10, null], "600 K": [-346, -182, -41, null], "900 K": [-92, -223, -83, null]}, "c": {"300 K": [-233, -120, -57, null], "600 K": [-389, -225, -103, null], "900 K": [-255, -289, -144, null]}}, "conductivity_over_relaxation_time_1e18_per_ohm_m_s": {"300 K": [0.21, 1.5, 8.1, null], "600 K": [0.13, 1.1, 7.5, null], "900 K": [0.25, 0.88, 6.7, null]}, "conductivity_over_relaxation_time_by_axis_1e18_per_ohm_m_s": {"a": {"300 K": [0.18, 1.6, 13, null], "600 K": [0.15, 1.4, 12, null], "900 K": [0.37, 1.3, 11, null]}, "b": {"300 K": [0.19, 1.2, 3.4, null], "600 K": [0.092, 0.71, 2.8, null], "900 K": [0.15, 0.45, 2.2, null]}, "c": {"300 K": [0.25, 1.6, 8.0, null], "600 K": [0.14, 1.2, 7.3, null], "900 K": [0.24, 0.9, 6.4, null]}}, "undoped_seebeck_coefficient_microvolt_per_K": {"300 K": -393, "600 K": -178, "900 K": -101}, "undoped_seebeck_coefficient_with_scattering_by_density_of_states_microvolt_per_K": {"300 K": -734, "600 K": -361, "900 K": -228}, "undoped_seebeck_coefficient_by_axis_microvolt_per_K": {"a": {"300 K": -75, "600 K": -110, "900 K": -104}, "b": {"300 K": null, "600 K": -124, "900 K": 13}, "c": {"300 K": -712, "600 K": -317, "900 K": -176}}, "undoped_conductivity_over_relaxation_time_1e18_per_ohm_m_s": {"300 K": 8.4e-05, "600 K": 0.024, "900 K": 0.22}, "undoped_conductivity_over_relaxation_time_by_axis_1e18_per_ohm_m_s": {"a": {"300 K": 9.1e-05, "600 K": 0.032, "900 K": 0.33}, "b": {"300 K": 7.6e-05, "600 K": 0.018, "900 K": 0.14}, "c": {"300 K": 8.3e-05, "600 K": 0.023, "900 K": 0.2}}, "undoped_carriers_of_each_sign_per_cm3": {"300 K": 280000000000000.0, "600 K": 1.3e+17, "900 K": 1.6e+18}, "fermi_level_above_the_conduction_band_bottom_eV": {"300 K": [0.0, 0.09, 0.23, null], "600 K": [-0.09, 0.04, 0.21, null], "900 K": [-0.17, -0.04, 0.17, null]}, "conductivity_mass_in_electron_masses": {"300 K": [0.14, 0.19, 0.35, null], "600 K": [0.23, 0.26, 0.38, null], "900 K": [0.32, 0.33, 0.42, null]}, "seebeck_mass_in_electron_masses": {"300 K": [0.14, 0.24, 0.43, null], "600 K": [0.26, 0.31, 0.43, null], "900 K": [0.36, 0.38, 0.46, null]}, "highest_power_factor_over_relaxation_time_1e10_W_per_m_K2_s": {"300 K": 3.3, "600 K": 9.2, "900 K": null}, "doping_at_that_power_factor_per_cm3": {"300 K": 4e+19, "600 K": 7e+19, "900 K": null}, "seebeck_coefficient_at_that_power_factor_microvolt_per_K": {"300 K": -92, "600 K": -131, "900 K": null}, "with_a_coefficient_of_at_least_100_microvolt_per_K": {"highest_power_factor_over_relaxation_time_1e10_W_per_m_K2_s": {"300 K": 3.3}, "doping_at_that_power_factor_per_cm3": {"300 K": 3e+19}, "seebeck_coefficient_at_that_power_factor_microvolt_per_K": {"300 K": -100}}, "gap_of_these_bands_eV": 0.47}, "ground_state": {"method": "r²SCAN+rVV10", "program": "dft", "energy_above_hull_meV_per_atom": 0, "magnetic_order": "none"}, "notes_on_the_results": {"notes": ["The bands are r²SCAN's, corrected by a fit to HSE06's own levels at 36 k-points. Near the edges the fit misses a point that is left out of it by about 5 meV, on average.", "The bands have a gap of 0.47 eV, against a gap of 0.47 eV in r²SCAN with spin–orbit coupling. HSE06 was made self-consistent on a thin k-mesh, which can widen a narrow gap by about 0.05 eV.", "Within 0.3 eV of their bottom, the conduction bands have minima at Γ (one valley) and at the zone-boundary point k = (0, 1, 0) (one valley, 0.11 eV higher). Here k is in the reciprocal axes of the conventional cell. Valleys with a barrier of under 15 meV between them count as one. Where two bands cross, the interpolation can make the crossing look like a valley.", "The sums count the calculated bands' states within 1.2 eV of the band edges, with BoltzTraP2's limit on the Fermi function's argument (fd._FD_XMAX) set to 60. For the second set, our script finds the mean squared velocity at each energy in bins of 0.005 meV, on up to eight randomly shifted k-meshes.", "BoltzTraP2 interpolated the bands from 485 k-points that symmetry leaves distinct, and misses further points near the edges by about 1 meV. The crystal's lattice planes lie up to 9.3 Å apart, so each k-point near a band edge was put on a line of 16 across the zone, at right angles to those planes. As a check, the sums were repeated with lines of half as many, and with a Fourier series that is smoother from one line to the next, each time with other random shifts. That changes the given tables of Seebeck coefficients and conductivities by 5% or less, with a coefficient's size taken as at least 86 μV/K and at most 500. Any that it changes by over 5%, or doesn't give, is null, as is an axis's coefficient wherever its conductivity is. So is any mass or power factor that rests on one, or itself changes by over 10%, or whose best doping isn't settled.", "The undoped crystal's own electrons and holes change the coefficient by 10 μV/K or more up to 10¹⁸ per cm³ at 600 K and up to 10¹⁹ at 900 K, and the second set's often at heavier doping and lower temperature too. Those values hang on the gap, and on giving electrons and holes the same relaxation time.", "A Seebeck coefficient is also null where the Fermi level would lie over 0.5 eV beyond the gap, which wasn't calculated.", "The highest power factor is sought among the dopings of 10¹⁷ to 10²¹ per cm³ that give the coefficient the carriers' own sign, and leave the Fermi level within 0.5 eV of the gap. At 300 K its coefficient is under 100 μV/K in size, so the carriers' own conduction of heat would leave a poor thermoelectric."]}, "run_times": {"this_property": ["r²SCAN single point, 2 runs (10 atoms): 17 s (24 k-points) and 34 s (144 k-points) on 4 vCPUs (AMD EPYC).", "r²SCAN single point with band energies (10 atoms, 60 k-points, bands at 102 k-points): 25 s on 16 vCPUs (AMD EPYC).", "r²SCAN single point with band energies (10 atoms, 60 k-points, bands at 11 k-points): 23 s on 4 vCPUs (AMD EPYC).", "r²SCAN+SOC single point with band energies, 6 runs (10 atoms, 48 k-points): from 16 s (bands at 21 k-points) to 71 s (bands at 75 k-points) on 16 vCPUs, summing to 4.0 min.", "Gaussian-process model of a hybrid's correction to the bands, 3 runs: 1 to 2 s each on 4 vCPUs (AMD EPYC), summing to 4 s.", "HSE06+SOC single point with band energies, 2 runs (10 atoms, 12 k-points, light settings): 4.0 min (bands at 18 k-points) and 6.2 min (bands at 12 k-points) on 16 vCPUs (Intel Xeon).", "r²SCAN+SOC single point with band energies, 3 runs (10 atoms, 48 k-points): from 1.9 min (bands at 109 k-points) to 1.9 min (bands at 110 k-points) on 16 vCPUs (Intel Xeon), summing to 5.8 min.", "BoltzTraP2, band interpolation and Boltzmann transport, 3 runs (10 atoms, 16 bands): from 30 s to 49 s (both of those: 485 irreducible k-points) on 4 vCPUs (AMD EPYC), summing to 2.0 min.", "BoltzTraP2, band interpolation and search for valleys (10 atoms, 16 bands, 162 irreducible k-points): 10 s on 4 vCPUs (AMD EPYC).", "Together these used 5.7 vCPU-hours."]}}